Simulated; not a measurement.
{"formula": "CdIn2GeN4", "space_group": "I-42m", "property": "orbital make-up of the electronic states", "method": {"name": "r²SCAN, with Löwdin's projections of the states", "program": "our DFT code", "known_error": "In our tests on 61 crystals, our DFT code and VASP agreed within 0.05 eV on a centre and 1 point on a share nine times in ten, but another choice of orbitals often changes a share by 10 to 60% of itself, and typically moves a centre by 0.1 eV, or by 0.3 for an early metal's d and 0.7 for a metal's p."}, "notes": ["Our DFT code projects the states on free atoms' orbitals, made orthogonal by Löwdin's method, and our own script averages over energy, so counts and shares are approximate.", "A shell's centre is the mean energy of the middle 80% of its filled states, over all its element's atoms, and its marks are the means around their 10% and 90% points. Its count includes its share of the bonds, so a formally empty shell has one too.", "What a shell has below the lowest energy that is counted, as in the 2s bands of N, O and F, is left out, so its count can be short.", "In our tests against measurement (in arXiv:1505.05245 and arXiv:2007.11150), r²SCAN put the d states of Zn and Cd 1.6 to 3.2 eV too high.", "Energies are from the valence-band top, and states are counted down to −12 eV, or −17 for Cd 4d, In 5s and Ge 4s. A shell may have gaps between its marks, so its centre is a mean and needn't be a level. Weight in a distant band can pull a mark far out, and the centre too.", "The shares of the highest filled and the lowest empty state are means over any states that are degenerate with them. Those within 0.3 eV can differ, since a flatter band nearby can outweigh that state.", "These states are calculated without spin–orbit coupling, which would split In 5p."], "caution": "Some of these results are doubtful; see the notes after them.", "values": {"filled_shells": {"Cd 4d": {"electrons_per_atom": 10.0, "centre_eV": -7.34, "lower_mark_eV": -7.7, "upper_mark_eV": -6.1}, "In 5s": {"electrons_per_atom": 0.8, "centre_eV": -6.04, "lower_mark_eV": -14.6, "upper_mark_eV": -2.7}, "In 5p": {"electrons_per_atom": 1.0, "centre_eV": -2.93, "lower_mark_eV": -6.0, "upper_mark_eV": -1.1}, "Ge 4s": {"electrons_per_atom": 0.9, "centre_eV": -10.2, "lower_mark_eV": -16.1, "upper_mark_eV": -5.3}, "Ge 4p": {"electrons_per_atom": 1.2, "centre_eV": -3.74, "lower_mark_eV": -6.0, "upper_mark_eV": -2.0}, "N 2p": {"electrons_per_atom": 4.3, "centre_eV": -2.43, "lower_mark_eV": -5.8, "upper_mark_eV": -0.5}}, "shares_within_0.3_eV_of_the_valence_band_top_percent": {"N 2p": 89, "Cd 4d": 4, "In 5p": 2, "the rest": 5}, "shares_within_0.3_eV_of_the_conduction_band_bottom_percent": {"In 5s": 27, "N 2p": 14, "Ge 4s": 5, "In 5p": 1, "the rest": 53}, "shares_of_the_highest_filled_state_percent": {"N 2p": 91, "Cd 4d": 3, "In 5p": 1, "the rest": 4}, "shares_of_the_lowest_empty_state_percent": {"In 5s": 31, "Ge 4s": 6, "N 2p": 1, "the rest": 62}}, "structure": {"cell": {"a": 4.97, "c": 9.271}, "sites": [["Cd", "2a", 0, 0, 0], ["In", "4d", 0, 0.5, 0.25], ["Ge", "2b", 0, 0, 0.5], ["N", "8i", 0.2158, 0.2158, 0.3821]], "relaxed_in": "r²SCAN", "starting_structure": "a calculated one from the Alexandria database"}, "ground_state": {"method": "r²SCAN", "program": "our DFT code", "energy_above_hull_meV_per_atom": 13, "magnetic_order": "none"}, "notes_on_the_results": {"notes": ["At the conduction-band bottom the band is so light that few k-points lie near it, so the shares within 0.3 eV of it may be off by 10 points.", "The rest of the states lies in shells that aren't named, such as most elements' outer s, or in no orbital, as between the atoms. At the conduction-band bottom it is so large that the named shells are a poor description. Most metals' empty p shells aren't projected on, so their neighbours' counts and shares take in part of that weight.", "The remaining notes are on the crystal's structure and ground state.", "In r²SCAN, a gap as narrow as this crystal's is often half the real one, or less."]}, "run_times": {"this_property": ["Our DFT code, r²SCAN single point with density of states (8 atoms, 7×7×7 k-mesh, 13×13×13 k-mesh for the density of states): 11 s on 16 vCPUs (AMD EPYC)."]}}